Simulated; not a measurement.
{"material": "amorphous SiO₂/largely crystalline HfO₂ with an oxide layer of 50% Ga and 50% Ta", "family": "dipole layers between amorphous silica and largely crystalline hafnia", "design": {"dopant": "Ta", "codopant": "Ga", "share": 50}, "added_cations_1e14_per_cm2": {"Ga": 3.63, "Ta": 3.63}, "method": "Learned potentials made this structure. NEP89 quenched the two films, and PET-MAD relaxed them, and then, with every mass set to 25 u, melted the middle of the stack at 5000 K, held it at 3200 K for 4.5 ps, cooled it to 1400 K in 9 ps and then to 100 K, and relaxed it. r²SCAN at 500 eV (PAW, Γ point, dipole correction) then relaxed it for up to 12 steps, towards 0.12 eV/Å. Atoms tagged 0 stayed where the potentials put them, and those tagged 2 moved as one body. The undoped stacks' and crystalline oxides' values were calculated beforehand in the DFT code, with the same PAW files. A threshold shift is the vacuum step of a blank, which is the same stack with a layer of HfO₂, less this stack's.", "check_against_measurements": "This method missed its check: for six elements, differences between mean shifts were 0.32 V off, where 0.25 was allowed and predicting no change gives 0.44. That supports a large change's direction, and not its size. The other quantities are unchecked. No measured shift was compared for Ga.", "limits": "There is no silicon channel, gate metal or fixed charge, and the layer was put at the interface by hand. The potentials have no explicit long-range electrostatics. PET-MAD's energies favour large dipoles more than r²SCAN's do, so it probably exaggerates differences between layers. The slab's free faces can set its gap. The melt's height is fixed by an assumed volume for each oxide, which the added thickness mostly repeats.", "note": "This is one small glass. Its step scatters from glass to glass by 0.6 to 1.2 V, depending on the layer, so only the mean of many is a prediction. A state's shares are as the DFT code divides it among the atoms, and another division would give other shares.", "zero_of_the_shifts": "The blank only adds HfO₂ to HfO₂, which should shift nothing, yet its vacuum step lies 0.26 ± 0.05 V from that of the stack with no layer, for an unknown cause. So the zero of these shifts is unsure by about that much, and those from the blank were mostly more negative than the measured ones.", "threshold_shift_of_all_cells_V": {"mean": 0.022, "standard_error": 0.058, "cells": 127, "mean_from_the_stack_with_no_layer": 0.29}, "r2SCAN": {"vacuum_step_hafnia_less_silica_eV": -0.926, "slab_gap_eV": 3.851, "highest_filled_state_shares": {"O": 0.95, "Si": 0.0, "Hf": 0.04, "Ga": 0.0, "Ta": 0.0}, "lowest_empty_state_shares": {"O": 0.36, "Si": 0.02, "Hf": 0.08, "Ga": 0.01, "Ta": 0.53}, "threshold_shift_V": -0.457, "largest_force_left_eV_per_angstrom": 0.081, "dopants": {"Ga": {"effective_coordination_number": 4.4, "oxygen_bond_angstrom": 1.888, "share_of_its_oxygens_on_Si": 0.38, "share_of_its_oxygens_on_Hf": 0.44}, "Ta": {"effective_coordination_number": 5.01, "oxygen_bond_angstrom": 1.935, "share_of_its_oxygens_on_Si": 0.2, "share_of_its_oxygens_on_Hf": 0.55}}, "Si_O_Si_bridges": 43, "oxygens_on_one_Si": 10, "O_O_bonds": 0}, "structure_from_the_learned_potentials": {"cell_angstrom": [10.5, 10.5, 29.0], "elements": "O O O O O O O O Si O Si O O O Si O Si O O Si O Si O O Si Si Si O O O Si O O O Si O Si O O O Si O O O O O O O O Si Si Si Si O Si O O O O Si O O Si O Si O Si O O O Si Si Hf O O Hf Hf O O O O Hf O O O O O Hf O Hf O O O O Hf O O Hf O Hf O Hf O O O O O O Hf O O O O Hf Hf Hf O Hf O O Hf O O O Hf O Hf O O O Hf Hf O O Hf O Hf O O O Hf O Hf O O O O Ga O Ga O Ta O O O Ta O Ga O O Ta O O O Ga O O Ta", "tags": "001010101101101100101000000111100101010101101000101000101111001110101011212122221212212111121121211212122211222212112122112122122122112111121211111111111111111111111111", "positions_angstrom": [[5.346, 7.885, 5.434], [6.791, 5.822, 5.835], [6.68, 8.702, 9.436], [0.037, 2.566, 6.65], [6.013, 7.006, 13.979], [3.437, 4.273, 8.069], [8.103, 6.049, 12.661], [1.665, 0.792, 5.682], [3.517, 8.899, 11.238], [8.66, 10.386, 10.202], [1.586, 2.216, 6.444], [7.94, 5.267, 10.266], [1.257, 2.841, 12.767], [2.336, 8.826, 7.18], [7.255, 10.282, 9.339], [1.758, 3.44, 9.948], [7.77, 0.373, 6.282], [4.191, 5.452, 5.81], [5.996, 4.429, 13.34], [1.474, 7.513, 7.657], [7.803, 10.289, 14.674], [8.383, 5.905, 6.104], [7.542, 0.557, 7.878], [5.347, 9.317, 7.63], [9.937, 8.491, 5.894], [5.214, 8.133, 8.745], [2.143, 9.734, 5.819], [10.125, 4.449, 11.598], [4.461, 4.521, 16.605], [4.071, 8.191, 9.851], [9.42, 0.991, 11.141], [5.153, 6.782, 7.829], [8.458, 3.424, 7.969], [5.493, 2.049, 12.208], [2.932, 2.97, 8.884], [6.17, 0.746, 10.051], [5.375, 6.476, 6.232], [1.9, 8.59, 11.256], [8.534, 5.994, 7.729], [1.853, 5.959, 11.614], [9.028, 3.075, 6.471], [7.258, 2.588, 14.574], [10.15, 4.696, 9.15], [8.937, 9.77, 5.983], [10.048, 7.02, 11.076], [9.098, 7.178, 5.357], [3.725, 9.862, 5.378], [1.899, 6.135, 6.877], [8.44, 1.595, 12.251], [8.52, 4.809, 8.839], [4.573, 7.838, 13.992], [2.922, 4.879, 6.638], [5.168, 9.394, 6.002], [10.449, 7.977, 7.348], [1.099, 1.237, 13.167], [0.84, 8.941, 5.115], [3.956, 10.468, 11.208], [9.926, 2.196, 10.149], [0.274, 0.498, 11.949], [0.178, 3.604, 10.197], [6.382, 10.398, 5.569], [2.355, 1.893, 7.83], [1.171, 7.211, 10.783], [4.056, 2.288, 9.864], [5.864, 2.812, 13.634], [8.192, 1.866, 5.774], [4.897, 1.285, 10.873], [2.261, 3.598, 5.846], [1.512, 7.121, 9.212], [8.988, 4.465, 5.619], [9.054, 5.757, 11.405], [6.933, 5.691, 13.756], [3.899, 2.409, 23.46], [0.798, 9.331, 18.612], [2.61, 4.162, 23.83], [5.259, 8.043, 18.679], [1.233, 4.161, 22.36], [0.111, 9.411, 22.064], [7.891, 5.904, 21.87], [7.886, 9.406, 21.869], [8.528, 7.916, 15.649], [3.896, 9.409, 23.461], [5.126, 0.402, 16.38], [5.364, 5.91, 22.062], [5.05, 7.659, 23.881], [6.67, 4.143, 20.204], [2.637, 9.409, 21.878], [0.524, 4.288, 18.08], [4.296, 2.332, 18.585], [6.55, 9.377, 15.833], [3.909, 7.676, 20.28], [7.855, 7.658, 23.822], [6.556, 1.064, 20.126], [3.834, 4.311, 20.034], [1.233, 7.662, 22.362], [6.559, 7.342, 20.049], [2.605, 0.659, 23.832], [2.51, 9.24, 19.771], [1.483, 7.508, 20.338], [3.901, 5.909, 23.458], [9.204, 4.118, 19.192], [6.484, 4.161, 22.355], [4.441, 9.92, 19.084], [10.296, 7.662, 23.885], [5.052, 4.16, 23.883], [2.607, 7.662, 23.833], [9.79, 2.95, 16.616], [9.021, 7.638, 19.04], [9.144, 9.409, 23.453], [2.641, 5.913, 21.877], [0.114, 2.411, 22.064], [5.36, 9.411, 22.065], [1.317, 2.381, 18.102], [9.146, 2.41, 23.454], [8.078, 2.404, 19.81], [5.666, 0.821, 18.299], [5.047, 0.66, 23.885], [5.326, 4.194, 18.585], [7.854, 0.662, 23.818], [10.294, 0.66, 23.882], [3.142, 6.199, 16.703], [0.846, 7.463, 16.095], [7.857, 4.162, 23.831], [7.191, 9.891, 17.832], [6.477, 0.661, 22.353], [7.888, 2.418, 21.87], [9.238, 9.647, 18.58], [0.116, 5.912, 22.069], [10.298, 4.159, 23.884], [1.941, 0.669, 20.239], [1.231, 0.661, 22.36], [9.146, 5.908, 23.456], [0.115, 5.692, 14.016], [2.452, 0.485, 13.558], [6.48, 7.661, 22.352], [6.948, 2.646, 17.897], [8.017, 3.989, 16.631], [2.021, 10.418, 16.213], [5.742, 7.802, 16.82], [2.639, 2.407, 21.878], [8.042, 6.041, 19.593], [5.361, 2.411, 22.064], [2.623, 2.502, 19.768], [4.4, 6.093, 18.486], [3.062, 8.104, 17.794], [1.827, 4.658, 16.361], [3.516, 7.103, 14.962], [3.343, 3.607, 15.429], [2.332, 2.116, 15.624], [3.606, 0.6, 15.088], [1.775, 5.897, 18.388], [1.384, 4.745, 12.998], [10.457, 1.336, 14.45], [9.956, 0.11, 16.914], [1.345, 4.102, 20.124], [0.647, 1.458, 16.406], [9.242, 0.835, 19.586], [1.566, 8.875, 16.993], [9.567, 5.452, 17.021], [4.118, 8.02, 12.446], [9.76, 6.625, 15.55], [4.6, 2.402, 14.579], [4.883, 9.347, 14.525], [7.05, 5.284, 17.905], [8.501, 1.257, 14.019], [2.933, 4.637, 13.915], [7.871, 5.298, 15.064], [2.897, 6.092, 19.922]]}, "structure_after_r2SCAN": {"cell_angstrom": [10.5, 10.5, 29.0], "elements": "O O O O O O O O Si O Si O O O Si O Si O O Si O Si O O Si Si Si O O O Si O O O Si O Si O O O Si O O O O O O O O Si Si Si Si O Si O O O O Si O O Si O Si O Si O O O Si Si Hf O O Hf Hf O O O O Hf O O O O O Hf O Hf O O O O Hf O O Hf O Hf O Hf O O O O O O Hf O O O O Hf Hf Hf O Hf O O Hf O O O Hf O Hf O O O Hf Hf O O Hf O Hf O O O Hf O Hf O O O O Ga O Ga O Ta O O O Ta O Ga O O Ta O O O Ga O O Ta", "tags": "001010101101101100101000000111100101010101101000101000101111001110101011212122221212212111121121211212122211222212112122112122122122112111121211111111111111111111111111", "positions_angstrom": [[5.346, 7.885, 5.434], [6.791, 5.822, 5.835], [6.673, 8.667, 9.431], [0.037, 2.566, 6.65], [5.883, 6.926, 13.885], [3.437, 4.273, 8.069], [8.033, 6.046, 12.63], [1.665, 0.792, 5.682], [3.441, 8.88, 11.168], [8.638, 10.357, 10.158], [1.586, 2.216, 6.444], [7.904, 5.24, 10.25], [1.176, 2.787, 12.707], [2.336, 8.826, 7.18], [7.232, 10.253, 9.313], [1.744, 3.432, 9.938], [7.77, 0.373, 6.282], [4.191, 5.452, 5.81], [5.929, 4.364, 13.217], [1.474, 7.513, 7.657], [7.62, 10.263, 14.52], [8.383, 5.905, 6.104], [7.542, 0.557, 7.878], [5.347, 9.317, 7.63], [9.937, 8.491, 5.894], [5.214, 8.133, 8.745], [2.143, 9.734, 5.819], [10.06, 4.41, 11.564], [4.329, 4.455, 16.468], [4.014, 8.205, 9.779], [9.389, 0.987, 11.061], [5.153, 6.782, 7.829], [8.458, 3.424, 7.969], [5.471, 1.968, 12.162], [2.932, 2.97, 8.884], [6.123, 0.692, 10.006], [5.375, 6.476, 6.232], [1.822, 8.586, 11.207], [8.534, 5.994, 7.729], [1.787, 5.937, 11.585], [9.028, 3.075, 6.471], [7.176, 2.547, 14.512], [10.15, 4.706, 9.138], [8.937, 9.77, 5.983], [9.99, 6.997, 11.052], [9.098, 7.178, 5.357], [3.725, 9.862, 5.378], [1.899, 6.135, 6.877], [8.418, 1.616, 12.164], [8.52, 4.809, 8.839], [4.44, 7.755, 13.877], [2.922, 4.879, 6.638], [5.168, 9.394, 6.002], [10.449, 7.977, 7.348], [1.023, 1.181, 13.074], [0.84, 8.941, 5.115], [3.893, 10.442, 11.157], [9.908, 2.184, 10.069], [0.233, 0.454, 11.837], [0.16, 3.588, 10.168], [6.382, 10.398, 5.569], [2.355, 1.893, 7.83], [1.114, 7.187, 10.76], [4.053, 2.287, 9.852], [5.79, 2.76, 13.572], [8.192, 1.866, 5.774], [4.861, 1.236, 10.832], [2.261, 3.598, 5.846], [1.479, 7.091, 9.2], [8.988, 4.465, 5.619], [9.007, 5.732, 11.393], [6.827, 5.631, 13.671], [3.704, 2.323, 23.287], [0.61, 9.245, 18.457], [2.415, 4.077, 23.657], [5.084, 7.974, 18.518], [1.039, 4.075, 22.187], [-0.083, 9.326, 21.89], [7.696, 5.819, 21.696], [7.691, 9.32, 21.696], [8.302, 7.879, 15.563], [3.701, 9.323, 23.288], [4.964, 0.313, 16.228], [5.17, 5.824, 21.889], [4.855, 7.574, 23.708], [6.493, 4.057, 20.044], [2.443, 9.324, 21.704], [0.384, 4.213, 17.895], [4.117, 2.249, 18.43], [6.434, 9.245, 15.673], [3.735, 7.614, 20.116], [7.661, 7.572, 23.648], [6.361, 0.973, 19.963], [3.64, 4.233, 19.867], [1.038, 7.576, 22.189], [6.377, 7.255, 19.885], [2.41, 0.574, 23.659], [2.33, 9.175, 19.607], [1.306, 7.429, 20.16], [3.707, 5.823, 23.285], [8.982, 3.98, 18.892], [6.29, 4.075, 22.182], [4.244, 9.848, 18.907], [10.102, 7.576, 23.712], [4.857, 4.074, 23.71], [2.413, 7.576, 23.66], [9.685, 2.884, 16.426], [8.823, 7.561, 18.869], [8.95, 9.323, 23.28], [2.447, 5.827, 21.704], [-0.081, 2.326, 21.891], [5.166, 9.326, 21.892], [1.165, 2.299, 17.943], [8.951, 2.325, 23.28], [7.874, 2.305, 19.645], [5.477, 0.74, 18.129], [4.853, 0.575, 23.712], [5.144, 4.116, 18.43], [7.66, 0.576, 23.645], [10.1, 0.575, 23.709], [3.008, 6.126, 16.553], [0.631, 7.406, 15.93], [7.662, 4.077, 23.658], [7.002, 9.787, 17.67], [6.283, 0.576, 22.18], [7.693, 2.333, 21.697], [9.058, 9.563, 18.389], [-0.078, 5.827, 21.896], [10.104, 4.073, 23.711], [1.751, 0.592, 20.066], [1.036, 0.575, 22.187], [8.951, 5.823, 23.283], [-0.002, 5.622, 13.931], [2.367, 0.404, 13.451], [6.285, 7.575, 22.179], [6.77, 2.551, 17.743], [7.903, 3.9, 16.562], [1.867, 10.324, 16.09], [5.519, 7.706, 16.653], [2.445, 2.322, 21.705], [7.852, 5.968, 19.433], [5.167, 2.326, 21.891], [2.441, 2.423, 19.604], [4.239, 6.024, 18.344], [2.877, 8.012, 17.63], [1.7, 4.567, 16.197], [3.341, 7.039, 14.807], [3.227, 3.513, 15.304], [2.224, 2.017, 15.508], [3.478, 0.506, 14.987], [1.614, 5.821, 18.214], [1.307, 4.7, 12.944], [10.358, 1.238, 14.325], [9.786, 0.024, 16.733], [1.137, 4.013, 19.946], [0.518, 1.363, 16.266], [9.035, 0.738, 19.402], [1.377, 8.78, 16.842], [9.438, 5.412, 16.876], [4.038, 7.937, 12.324], [9.542, 6.577, 15.407], [4.514, 2.356, 14.484], [4.761, 9.258, 14.393], [6.868, 5.222, 17.763], [8.399, 1.212, 13.917], [2.886, 4.584, 13.805], [7.741, 5.244, 14.984], [2.723, 6.029, 19.756]]}, "run_times": ["melt and quench of 2 cells with the learned potential PET-MAD, 64 runs (168 atoms): 1,980 to 5,431 s each on 4 vCPUs (AMD EPYC, Intel Xeon).", "r²SCAN relaxation, 128 runs (168 atoms): 87 to 1,129 s each on 16 vCPUs (AMD EPYC, Intel Xeon).", "HSE06 single point, 4 runs (168 atoms): 411 to 964 s each on 16 vCPUs (AMD EPYC, Intel Xeon)."]}